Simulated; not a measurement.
{"formula": "Cu2MnAl", "space_group": "Fm-3m", "property": "dilute substitutional solute", "of": {"solute": "Se"}, "method": {"name": "r²SCAN supercell, relaxed in a fixed cell and corrected for its strain", "program": "dft", "known_error": "In pure non-magnetic metals, plain r²SCAN missed 22 measured heats of solution by 0.13 eV on average and up to 0.5, 32 changes of volume by 0.6 Å³ and up to 3.8, with transition metals' the worst, and 18 bindings with a vacancy by 0.07 eV and up to 0.2, and all three heats at saturation were 0.3 to 0.7 eV too high; no compound was checked; no magnet was checked in this functional."}, "notes": ["One atom of Se took the place of one of Cu or Al or Mn in a ferromagnetic supercell of 64 atoms that repeats every 10.2 Å, and the atoms were relaxed in the fixed cell. Each of three unlike sites was calculated.", "The remaining notes are on the crystal's structure and ground state.", "r²SCAN can give a metal moments that are too large, or that the real one lacks, and can choose the wrong order."], "structure": {"cell": {"a": 5.907}, "sites": [["Cu", "8c", 0.25, 0.25, 0.25], ["Mn", "4a", 0, 0, 0], ["Al", "4b", 0.5, 0.5, 0.5]], "relaxed_in": "r²SCAN", "starting_structure": "a measured one from the Crystallography Open Database"}, "values": {"replaces": "Cu", "heat_of_solution_from_its_element_eV": 1.2, "chemical_potential_of_the_replaced_atom_for_that_heat_from_its_element_eV": -0.13, "heat_of_solution_at_saturation_eV": 2.89, "change_of_volume_Å3_per_solute_atom": 10.7}, "ground_state": {"method": "r²SCAN", "program": "dft", "energy_above_hull_meV_per_atom": 0, "magnetic_order": "ferromagnetic"}, "notes_on_the_results": {"notes": ["Its heat of solution on Cu is 1.20 eV, counted from trigonal Se (space group P3_121). That is for the growth of the host that favours the solute most, with a chemical potential, counted from the element at 0 K, of −0.13 eV for Cu, in equilibrium with solid MnAl from the Materials Project. The heat would be 1.31 eV on Al and 2.04 eV on Mn, in the growth that favours each. So those differences needn't be site preferences. The Se prefers the site of Cu to that of Al by 0.19 eV where the host is grown poorest in Cu or Mn, and the site of Cu to that of Al by 0.07 eV where it is poorest in Al. At saturation the heat on Cu is 2.89 eV, with chemical potentials, counted from the elements at 0 K, of −1.69 eV for Se and −0.13 eV for Cu, in equilibrium with solid Cu₉Al₄ from the Materials Project, solid MnAl from the Materials Project and solid MnSe from the Materials Project. The higher the heat at saturation, the less dissolves.", "With the Se on Cu, relaxing moves the nearest atoms: 4 Mn by 0.05 Å inwards; 4 Al by 0.19 Å outwards; 6 Cu by 0.10 Å outwards. The Se stays on the site, and as nearest neighbours has 4 Mn at 2.51 Å, 4 Al at 2.75 Å and 6 Cu at 3.06 Å. By the cell's stress and the host's bulk modulus, each atom of Se would swell the crystal by 10.7 Å³, or 83% of a mean atom's volume. For the fixed cell's strain, 0.04 eV has been taken off its energy there. For a large misfit, larger cells changed the heats by up to 0.2 eV in our three tests, and may change them by more. The Se has next to no moment. It changes the crystal's net moment by +0.41 μB.", "On Al the Se would change the volume by +7.7 Å³, and has 8 Cu at 2.61 Å and 6 Mn at 3.00 Å. On Mn it would change the volume by +7.3 Å³, and has 8 Cu at 2.59 Å and 6 Al at 3.04 Å.", "No site between the atoms was calculated. Each cell was relaxed again after the Se had been pushed 0.3 Å off its place, so that no symmetry could hold it. That gained no more than 0.02 eV. A lower form may still have been missed. Zero-point motion and the entropy of vibrations are left out."]}, "run_times": {"this_property": ["Choice of a supercell: 3 s on 16 vCPUs (AMD EPYC).", "r²SCAN single point, 3 runs (4 atoms, 3,456 k-points, spin-polarised): 12 to 14 s each on 4 vCPUs (AMD EPYC), summing to 38 s.", "r²SCAN single point, 3 runs (64 atoms, 6×6×6 k-mesh, spin-polarised): 90 s to 2.5 min each on 16 vCPUs (AMD EPYC), summing to 6.5 min.", "r²SCAN relaxation in a fixed cell, 9 runs (64 atoms, 3×3×3 k-mesh, spin-polarised): from 29 s (4 steps) to 6.8 min (7 steps) on 16 vCPUs (AMD EPYC), summing to 20 min.", "Together these used 7.1 vCPU-hours.", "Its runs, timed or not, include those on the perfect crystal, but not any shared ones behind its elements' energies and its competing phases."]}}